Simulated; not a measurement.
{"formula": "Cs2PtI2Cl4", "space_group": "I4/mmm", "property": "Bader charges", "method": {"name": "r²SCAN+rVV10, with Bader's analysis of the density", "program": "our DFT code", "known_error": "In our tests on over 100 crystals, our DFT code's and VASP's mean charges of an element differed by 0.01 e in the median, and by about 0.3 e at most, in perchlorates, where our DFT code's match a calculation with all the electrons."}, "notes": ["A Bader charge is not an oxidation state: in a salt it's usually smaller, and in an alloy it also counts how the atoms share the space.", "Our own script averages the atoms' charges, and gives any maximum of the density on a bond between two like atoms of a non-metal or metalloid to those atoms.", "The values leave out spin–orbit coupling.", "The remaining notes are on the crystal's structure and ground state.", "The ground state's two gaps alone don't show whether spin–orbit coupling has inverted the bands.", "With spin–orbit coupling a gap in r²SCAN+rVV10 is usually too narrow, unless the bands are inverted, so it needn't be nearer the real one than the gap without."], "caution": "The crystal's structure or ground state is in some doubt; see the notes after the results.", "values": {"mean_charges_e": {"Cs": 0.87, "Pt": 0.65, "I": -0.12, "Cl": -0.54}, "mean_basin_volumes_Å3": {"Cs": 37.2, "Pt": 17.2, "I": 40.2, "Cl": 28.9}}, "structure": {"cell": {"a": 8.085, "c": 8.795}, "sites": [["Cs", "4d", 0, 0.5, 0.25], ["Pt", "2a", 0, 0, 0], ["I", "4e", 0, 0, 0.3342], ["Cl", "8h", 0.2028, 0.2028, 0]], "relaxed_in": "r²SCAN+rVV10", "starting_structure": "a calculated one, made by putting other elements into a structure from the Materials Project or the Crystallography Open Database and relaxing it with the learned potential PET-OMat"}, "ground_state": {"method": "r²SCAN+rVV10", "program": "our DFT code", "energy_above_hull_meV_per_atom": 30, "magnetic_order": "none"}, "notes_on_the_results": {"notes": ["The remaining notes are on the crystal's structure and ground state.", "Started from a learned potential's guess instead, DFT relaxes the crystal into another form, with space group I4/mmm and 32.32 Å³ per atom, which is 22 meV per atom lower, and which the energy above the hull doesn't count.", "In r²SCAN+rVV10, a gap as narrow as this crystal's is often half the real one, or less."]}, "run_times": {"this_property": ["Our DFT code, r²SCAN+rVV10 single point with Bader charges (9 atoms, 5×5×5 k-mesh): 18 s on 4 vCPUs (Intel Xeon)."]}}